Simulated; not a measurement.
{"formula": "MgMnP2O7", "space_group": "C2", "property": "orbital make-up of the electronic states", "method": {"name": "r²SCAN+U (U = 1.7 eV on Mn), with Löwdin's projections of the states", "program": "our DFT code", "known_error": "In our tests on eleven compounds of Cr to Ni, VASP's U, which acts on other orbitals than our DFT code's, gave the d states 1 to 9 points more of the valence edge, in one made the lowest empty state another band's, and moved the d states' centre up by up to 0.4 eV and the anion's p down by up to 0.6 in the five where those were compared, while another choice of orbitals often changes a share by 10 to 60% of itself."}, "notes": ["Our DFT code projects the states on free atoms' orbitals, made orthogonal by Löwdin's method, and our own script averages over energy, so counts and shares are approximate.", "A shell's centre is the mean energy of the middle 80% of its filled states, over all its element's atoms, and its marks are the means around their 10% and 90% points. Its count includes its share of the bonds, so a formally empty shell has one too.", "Energies are from the valence-band top, and states are counted down to −12 eV. A shell may have gaps between its marks, so its centre is a mean and needn't be a level. Weight in a distant band can pull a mark far out, and the centre too.", "The U lowers the filled states of the shell that it acts on and raises the empty ones, so these figures depend on its size.", "The shares of the highest filled and the lowest empty state are means over any states that are degenerate with them. Those within 0.3 eV can differ, since a flatter band nearby can outweigh that state.", "The remaining notes are on the crystal's structure and ground state.", "In our tests on oxides of divalent Mn or Ni, the gap in r²SCAN with a U was mostly too narrow, by up to 1.8 eV.", "r²SCAN+U can choose the wrong magnetic order, or give one to a crystal that really has none."], "caution": "Some of these results are doubtful; see the notes after them.", "values": {"filled_shells": {"Mn 3d": {"electrons_per_atom": 5.2, "centre_eV": -2.16, "lower_mark_eV": -4.7, "upper_mark_eV": -0.4}, "P 3p": {"electrons_per_atom": 1.1, "centre_eV": -6.56, "lower_mark_eV": -10.5, "upper_mark_eV": -3.6}, "O 2p": {"electrons_per_atom": 5.1, "centre_eV": -4.08, "lower_mark_eV": -7.7, "upper_mark_eV": -1.6}}, "shares_within_0.3_eV_of_the_valence_band_top_percent": {"Mn 3d": 56, "O 2p": 39, "P 3p": 1, "the rest": 5}, "shares_within_0.3_eV_of_the_conduction_band_bottom_percent": {"Mn 3d": 22, "O 2p": 3, "P 3p": 1, "the rest": 74}, "shares_of_the_highest_filled_state_percent": {"Mn 3d": 53, "O 2p": 42, "P 3p": 1, "the rest": 4}, "shares_of_the_lowest_empty_state_percent": {"Mn 3d": 11, "O 2p": 1, "P 3p": 1, "the rest": 87}}, "structure": {"cell": {"a": 6.549, "b": 8.401, "c": 4.522, "beta": 102.93}, "sites": [["Mg", "2a", 0, 0, 0], ["Mn", "2a", 0, 0.3806, 0], ["P", "4c", 0.2156, 0.6793, 0.4088], ["O", "2b", 0, 0.6387, 0.5], ["O", "4c", 0.1258, 0.1858, 0.2889], ["O", "4c", 0.201, 0.8343, 0.2351], ["O", "4c", 0.2448, 0.5359, 0.2141]], "relaxed_in": "r²SCAN+U (U = 1.7 eV on Mn)", "starting_structure": "a calculated one from the Materials Project"}, "ground_state": {"method": "r²SCAN+U", "program": "our DFT code", "energy_above_hull_meV_per_atom": 0, "magnetic_order": "antiferromagnetic"}, "notes_on_the_results": {"notes": ["What a shell has below the lowest energy that is counted, as in the 2s bands of N, O and F, is left out, so its count can be short. That limit may run through a band here, so the marks and centres of P 3p may depend on it.", "The rest of the states lies in shells that aren't named, such as most elements' outer s, or in no orbital, as between the atoms. At the conduction-band bottom it is so large that the named shells are a poor description. Most metals' empty p shells aren't projected on, so their neighbours' counts and shares take in part of that weight."]}, "run_times": {"this_property": ["Our DFT code, r²SCAN+U single point with density of states (22 atoms, 75 k-points, 847-point k-mesh for the density of states, spin-polarised): 75 s on 16 vCPUs (AMD EPYC)."]}}